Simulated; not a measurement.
{"formula": "TiOF2", "space_group": "C222_1", "property": "relaxed structure and formation energy", "method": {"name": "r²SCAN+rVV10", "program": "dft", "known_error": "On layered crystals in our tests, it missed measured formation enthalpies by 0.08 eV per atom and volumes by 1.9% on average; but in 131 F-rich crystals, r²SCAN+rVV10, mostly without a U, made every volume smaller than the measured one, by 6% on average. Its competing phases and elements may have used any of our builds. Put on one zero, their energies agreed within 0.13 meV per atom in nine of ten, but about one magnetic run in fifty ended in another state."}, "notes": ["The hull is built from a list of measured and predicted phases of these elements, in the same method. Most of those were relaxed by a learned potential and then loosely by DFT, which in a few left the potential's cell as it was.", "In our tests the cohesive energies of 22 transition metals missed by 0.4 eV per atom on average, and a compound carries its elements' errors in proportion.", "A label such as O1 counts that element's sites, in the structure's order.", "In a wide-gap oxide of Ti, V, Nb, Ta, Mo or W, the gap in r²SCAN+rVV10 is typically 0 to 15% below the measured edge of absorption, by our tests."], "values": {"formation_energy_eV_per_atom": -3.571, "energy_above_hull_meV_per_atom": 16, "cohesive_energy_eV_per_atom": 5.96, "band_gap_eV": 3.83, "gap_is_direct": false, "least_direct_gap_eV": 3.85, "density_g_per_cm3": 3.5, "volume_Å3_per_atom": 12.09, "magnetic_order": "none", "dimensions_of_bonding": 3, "is_polar": false, "nearest_neighbours_Å": {"Ti–O": 1.78, "Ti–F": 1.89}, "neighbours": {"Ti": "2 O at 1.78 and 1.79 Å and 4 F at 1.89 to 2.11 Å [TiO₂F₄ octahedron, uneven bonds, angles 74 to 102°]", "O1": "2 Ti at 1.79 Å (153° apart)", "O2": "2 Ti at 1.78 Å (178° apart)", "F1": "2 Ti at 1.97 Å (107° apart)", "F2": "2 Ti at 2.01 Å (104° apart)", "F3": "2 Ti at 1.89 and 2.11 Å (135° apart)"}, "shortest_distances_of_other_pairs_Å": {"Ti–Ti": 3.18}, "lowest_mixture_of_other_formulas": [{"formula": "TiF4", "space_group": "P-42_1m", "share_of_atoms": 0.625, "formation_energy_eV_per_atom": -3.656, "structure_is_from": "our own calculations"}, {"formula": "TiO2", "space_group": "Pbcn", "share_of_atoms": 0.375, "formation_energy_eV_per_atom": -3.38, "structure_is_from": "the Materials Project"}], "energy_above_that_mixture_meV_per_atom": -19}, "measured": ["Measured on TiOF2 (cubic, Pm-3m): band gap 2.97 eV (powder, UV-Vis diffuse reflectance).", "Measured on TiOF2 (cubic, Pm-3m): density 3.09 g/cm³ (X-ray diffraction)."], "structure": {"cell": {"a": 4.913, "b": 8.72, "c": 9.029}, "sites": [["Ti", "8c", 0.2228, 0.1548, 0.3774], ["O", "4a", 0.6933, 0, 0], ["O", "4b", 0, 0.6515, 0.25], ["F", "4b", 0, 0.0202, 0.25], ["F", "4b", 0, 0.2958, 0.25], ["F", "8c", 0.1315, 0.1848, 0.9941]], "relaxed_in": "r²SCAN+rVV10", "before_relaxation": {"source": "a calculated one from the Materials Project", "space_group": "P2_1", "cell": {"a": 5.227, "b": 8.936, "c": 5.704, "beta": 91.99}, "sites": [["Ti", "2a", 0.0441, 0, 0.2931], ["Ti", "2a", 0.381, 0.2775, 0.0199], ["O", "2a", 0.1851, 0.1788, 0.2277], ["O", "2a", 0.2004, 0.4431, 0.9206], ["F", "2a", 0.1072, 0.5006, 0.4319], ["F", "2a", 0.3031, 0.8645, 0.2714], ["F", "2a", 0.3282, 0.8048, 0.8076], ["F", "2a", 0.3706, 0.1408, 0.7902]]}}, "notes_on_the_results": {"notes": ["DFT reaches this structure both by itself and after a learned potential has taken the relaxation's first steps. No distortion of lower symmetry was looked for, except any that an order of spins or orbitals brings, so the crystal may be unstable against one.", "The crystal's relaxation began in space group P2_1 with 16 atoms in the primitive cell, and ended within 0.03 Å of the higher symmetry of space group C222_1.", "Through its 2 O and 4 F, Ti shares an edge with 1 Ti, and corners with 4 Ti (Ti–O/F–Ti 135 to 178°).", "The crystal's strongest bonds, judged by their lengths, formed layers before its relaxation, and now form a three-dimensional network. A bond that joins them, Ti–F, has shortened from 4.34 to 1.97 Å.", "The formation energy is relative to ω-Ti (lower in r²SCAN+rVV10 than its usual form), O₂ molecules and F₂ molecules.", "The crystal lies 16 meV per atom above another structure of this formula, one from our own calculations in space group P3_121. That structure has a formation energy of −3.587 eV per atom and 13.7 Å³ per atom, and is listed with 12 atoms in its primitive cell. On its own mesh of k-points, that structure's gap is 3.5 eV in r²SCAN+rVV10.", "The TiO₂ in the mixture lies 9 meV per atom below its usual form, which is in space group P4_2/mnm (COD 9001681).", "No moments survive from a start with parallel spins.", "The band gap is indirect, from a point near k = (0.26, 0.97, 0) to the zone-boundary point k = (0.5, 0.5, 0). The least direct gap lies at the zone-boundary point k = (0.5, 0.5, 0). Here k is in the reciprocal axes of the conventional cell."]}, "run_times": {"relaxation_and_ground_state": ["The learned potential PET-MAD, first guess at the structure, which DFT may not use (16 atoms): 13 s on 4 vCPUs (AMD EPYC).", "r²SCAN+rVV10 single point (16 atoms, 48 k-points, spin-polarised): 9 s on 16 vCPUs (AMD EPYC).", "r²SCAN+rVV10 single point (16 atoms, 36 k-points, spin-polarised): 22 s on 4 vCPUs (AMD EPYC).", "r²SCAN+rVV10 relaxation, 5 runs (16 atoms): from 5 s (32 k-points, 2 steps) to 31 s (24 k-points, 16 steps) on 16 vCPUs (AMD EPYC), summing to 81 s.", "r²SCAN+rVV10 single point with band energies, 2 runs (16 atoms, 48 k-points): 9 s (bands at 68 k-points) and 12 s (bands at 114 k-points) on 16 vCPUs (AMD EPYC).", "Together these used 32 vCPU-minutes."]}}